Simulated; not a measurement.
{"formula": "Pb2MgTeO6", "space_group": "Fm-3m", "property": "surface energy and band edges", "of": {"face": "(1 0 0)", "termination": "half a plane of Pb2O2, with MgTeO4 at 1.96 Å beneath it as cut"}, "method": {"name": "r²SCAN on a slab, with HSE06 for the band edges that are marked so", "program": "dft", "known_error": "In our tests on ten faces, ionisation energies were on average 0.4 eV off in HSE06 and 0.8 in r²SCAN, and up to 1.1 and 1.7 too low (MgO), and seven faces' affinities 0.3 and 0.4 eV off on average, and up to 0.9 and 1.2; the surface energy is untested."}, "notes": ["The band edges are the crystal's own, and leave out the face's states in the gap.", "The cut leaves half of one plane on each side, and a face that ends in a whole plane can have very different values.", "The cut breaks 37.6 Pb–O (2.82 Å) and 6.3 Mg–O (2.07 Å) bonds per nm², for the two new faces together.", "The slab is bare and stoichiometric. A learned potential (PET-OMat) chose its cut and starting positions, from which r²SCAN relaxed it, with its middle held. A reconstruction may have been missed.", "The remaining notes are on the crystal's structure and ground state.", "The gap in r²SCAN is typically 20 to 30% too narrow, by our tests.", "With spin–orbit coupling a gap in r²SCAN is usually too narrow, so it needn't be nearer the real one than the gap without."], "caution": "Some of these results are doubtful; see the notes after them.", "values": {"surface_energy_J_per_m2": 0.92, "ionisation_energy_eV": 6.37, "electron_affinity_eV": 3.02, "ionisation_energy_hse06_eV": 6.81, "electron_affinity_hse06_eV": 2.67, "gap_at_face_eV": 3.01, "filled_surface_states_above_valence_top_eV": 0.35, "tensile_surface_stress_averaged_over_directions_N_per_m": 1.5, "outer_atoms_move_out_from_slab_middle_A": {"O": 0.05, "Pb": -0.32}}, "structure": {"cell": {"a": 7.985}, "sites": [["Pb", "8c", 0.25, 0.25, 0.25], ["Mg", "4a", 0, 0, 0], ["Te", "4b", 0.5, 0.5, 0.5], ["O", "24e", 0.2595, 0, 0]], "relaxed_in": "r²SCAN", "starting_structure": "a measured one from the Crystallography Open Database", "slab": {"atoms": 50, "thickness_A": 20.0, "surface_cell": {"a": 5.65, "b": 5.65, "gamma": 90.0}}}, "ground_state": {"method": "r²SCAN", "program": "dft", "energy_above_hull_meV_per_atom": 6, "magnetic_order": "none"}, "notes_on_the_results": {"notes": ["Relaxed in a learned potential, the crystal itself gains a little by distorting, which may have lowered this surface energy by up to 0.06 J/m².", "The surface stress isn't converged with thickness: a thinner slab gives 1.1 N/m.", "The values leave out spin–orbit coupling, which takes the crystal's gap from 3.36 to 3.19 eV, and can move both band edges."]}, "run_times": {"this_property": ["The learned potential PET-OMat, first guess at the structure, which DFT may not use (10 atoms): 10 s on 4 vCPUs (AMD EPYC).", "The learned potential PET-OMat, screening and relaxations of candidate slabs, 3 runs (at most 128 atoms): from 2.1 min (1 face) to 9.8 min (8 faces) on 16 vCPUs (AMD EPYC), summing to 15 min.", "r²SCAN relaxation in a fixed cell, 6 runs (cell with vacuum): from 9 s (30 atoms, 9 k-points, 4 steps) to 72 s (100 atoms, 6 k-points, 10 steps) on 16 vCPUs, summing to 2.8 min.", "r²SCAN single point, 7 runs: from 7 s (10 atoms, 108 k-points) to 33 s (40 atoms, 12 k-points, cell with vacuum) on 4 vCPUs (AMD EPYC), summing to 2.3 min.", "r²SCAN single point, 5 runs (cell with vacuum): from 12 s (60 atoms, 6 k-points) to 44 s (100 atoms, 12 k-points) on 16 vCPUs (AMD EPYC), summing to 1.9 min.", "r²SCAN single point with band energies, 3 runs (cell with vacuum): from 33 s (50 atoms, 16 k-points, bands at 28 k-points) to 93 s (100 atoms, 12 k-points, bands at 18 k-points) on 16 vCPUs (AMD EPYC), summing to 2.7 min.", "r²SCAN single point with band energies (10 atoms, 4×4×4 k-mesh, bands at 1 k-point): 5 s on 4 vCPUs (AMD EPYC).", "HSE06 single point (10 atoms, 4×4×4 k-mesh): 7 s on 16 vCPUs (AMD EPYC).", "HSE06 single point, 3 runs (cell with vacuum): from 27 s (30 atoms, 9 k-points) to 1.7 min (60 atoms, 6 k-points) on 16 vCPUs (AMD EPYC), summing to 2.9 min.", "Together these used 7.0 vCPU-hours.", "These runs were for 3 cuts of its faces together."]}}